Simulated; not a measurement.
{"material": "amorphous Sb₃₅Se₃₅Te₃₀", "nominal_atomic_percent": {"Sb": 35.0, "Se": 35.0, "Te": 30.0}, "how_its_cells_were_made": "A learned potential (a NEP) cooled 6 melts of about 99 atoms (starting temperature 1200 K) at 0.7 to 2.1 K/ps, under 0.3 GPa, and another, PET-MAD, annealed them. VASP, in r²SCAN+rVV10 without spin, then relaxed each glass's atoms and volume at 0 K. The melts were cooled under a load, which was chosen to bring six trial glasses near their measured densities. So fast a quench leaves more disorder than a real glass has, and the composition may really crystallise or unmix.", "remarks": ["Some of these results are doubtful; see the notes after them."], "cell": "Number 1 of 5. One cell's values scatter about the glass's.", "atoms_in_the_cell": {"Sb": 34, "Se": 34, "Te": 29}, "structure": {"method": "A learned potential's quench, last relaxed in r²SCAN+rVV10 by our DFT code.", "cubic_cell_side_angstrom": 14.743, "positions_angstrom": {"Sb": [[8.74, 11.73, 8.62], [7.79, 8.5, 6.4], [2.25, 4.35, 9.42], [12.35, 3.23, 14.1], [4.78, 1.16, 7.6], [13.19, 13.5, 5.34], [7.66, 6.75, 2.63], [13.63, 1.6, 2.96], [5.24, 12.6, 13.57], [3.99, 5.19, 5.91], [3.19, 12.05, 2.12], [9.0, 4.54, 6.48], [3.04, 0.85, 0.35], [10.42, 1.63, 11.37], [0.13, 10.67, 3.04], [1.15, 2.27, 6.5], [6.75, 0.83, 11.82], [9.85, 7.83, 9.96], [12.36, 2.65, 6.02], [6.18, 2.82, 3.04], [8.78, 0.55, 7.28], [12.75, 7.06, 13.11], [6.34, 8.57, 14.02], [12.88, 10.06, 6.36], [12.04, 6.04, 1.91], [14.56, 8.52, 10.0], [8.6, 4.05, 10.27], [5.85, 8.63, 10.3], [4.52, 12.76, 9.52], [5.01, 4.83, 14.37], [7.06, 12.3, 5.12], [4.57, 8.83, 3.95], [11.2, 13.09, 13.16], [9.49, 11.3, 1.42]], "Se": [[10.34, 1.33, 13.9], [1.03, 4.82, 7.15], [11.88, 10.28, 0.32], [14.03, 5.56, 0.13], [4.83, 7.85, 6.37], [11.41, 3.52, 1.8], [10.16, 9.17, 7.75], [12.8, 9.37, 3.82], [5.48, 11.28, 1.07], [6.15, 6.7, 12.17], [6.57, 10.52, 7.73], [4.65, 4.69, 8.39], [4.07, 11.29, 4.62], [7.95, 9.92, 4.25], [3.71, 14.57, 2.66], [7.53, 2.86, 8.21], [0.47, 14.55, 4.15], [7.22, 13.92, 9.09], [3.58, 2.24, 5.47], [4.36, 10.18, 11.81], [4.79, 7.13, 0.85], [4.3, 0.17, 11.11], [9.49, 12.68, 6.22], [13.52, 6.23, 10.78], [6.68, 0.63, 5.73], [7.91, 6.36, 8.97], [6.43, 3.41, 11.7], [10.43, 13.88, 10.81], [6.41, 4.75, 4.83], [2.0, 1.68, 8.91], [0.61, 8.77, 12.98], [3.6, 13.61, 7.25], [12.56, 0.36, 7.33], [8.8, 12.3, 13.85]], "Te": [[11.4, 4.29, 8.13], [14.31, 14.61, 11.89], [12.58, 11.53, 9.28], [2.47, 12.97, 13.94], [1.96, 7.77, 4.11], [1.3, 8.58, 1.55], [2.04, 11.49, 10.42], [0.43, 11.77, 6.46], [10.82, 13.58, 2.46], [2.3, 4.75, 13.13], [10.53, 5.19, 12.94], [14.62, 1.04, 0.42], [7.99, 13.72, 2.73], [12.23, 10.69, 11.91], [7.85, 4.26, 1.24], [0.07, 13.28, 9.38], [2.69, 7.46, 12.53], [8.23, 9.77, 11.35], [8.92, 8.02, 0.41], [9.81, 2.3, 4.84], [2.45, 7.51, 9.62], [9.91, 6.73, 4.38], [13.4, 5.6, 4.36], [3.7, 3.68, 1.92], [13.46, 12.16, 0.99], [13.2, 2.16, 10.88], [6.04, 0.59, 14.6], [0.56, 3.88, 3.41], [14.12, 7.75, 7.28]]}}, "density": {"method": "The volume that VASP's r²SCAN+rVV10 gave after the learned potential's quench.", "known_error": "It was about 4% under the measured density in 32 chalcogenide glasses and films.", "g_per_cm3": 5.45}, "thermal_conductivity": {"method": "Calculated by the harmonic theory of Allen and Feldman, in r²SCAN+rVV10 without spin, by our plane-wave PAW DFT code. That relaxed the cell's atoms again at its volume, to 0.003 eV/Å, and found its force constants by perturbation theory, at 300 eV and Γ. They were interpolated to 4×4×4 wavevectors, with the long-ranged forces of the Born charges. A mode's diffusivity sums its couplings to the others by the heat flux, and we gave that sum's delta function a Gaussian's standard deviation of 0.31 meV, which is four spacings of the lower half of the modes. The modes have Bose–Einstein statistics, and the structure is frozen at every temperature. Anharmonicity, the long free paths of sound waves, any electrons' heat and a film's interfaces are left out.", "known_error": "It usually reads low, and it failed its check on changes. For about 35 chalcogenide glasses and films at room temperature, it gave a median of about 0.75 of the measured value, and 0.6 to 1.15 for eight in ten. Most bulk selenides read about 0.7, as did Ge₂Sb₂Te₅, the best-measured film, while one laboratory's films and two Te-rich glasses mostly read high. It followed the changes among bulk Ge–Ga–Se glasses, but among like tellurides it did worse than assuming none. Other temperatures are unchecked, and many such glasses soften or crystallise below 600 K.", "at_300_k_w_per_m_k": 0.154, "along_x_y_and_z_at_300_k_w_per_m_k": [0.134, 0.168, 0.159], "by_temperature_w_per_m_k": {"100 K": 0.141, "150 K": 0.148, "200 K": 0.151, "250 K": 0.153, "300 K": 0.154, "400 K": 0.155, "500 K": 0.155, "600 K": 0.155}}, "notes_on_the_results": {"remarks": ["1 of the 6 melts showed Bragg peaks at first, and ended amorphous only when cooled again, faster.", "1 of the 6 melts ended with crystallites or stacked layers, and is left out."]}, "run_times": ["r²SCAN+rVV10 relaxation, perturbation theory with a field and Allen–Feldman sums in our DFT code (97 atoms): 1,258 s on 16 vCPUs (AMD EPYC)."]}